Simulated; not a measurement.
{"material": "amorphous Nb₅₁Ta₁₇Ti₁₂Te₂₀ oxide", "family": "optical oxide films and glasses", "design": {"base": "Nb", "second": "Ti", "second_percent": 12, "third": "Te", "third_percent": 20, "fourth": "Ta", "fourth_percent": 17}, "nominal_atomic_percent": {"Nb": 15.27, "O": 70.06, "Ta": 5.09, "Te": 5.99, "Ti": 3.59}, "method": "One cell of this glass, which learned potentials quenched from the melt and DFT then relaxed. One cell's values scatter about the glass's. Springs kept the hot anions from pairing. So fast a quench leaves more disorder than a real glass has, and the composition may really crystallise or unmix. VASP then calculated the cells in r²SCAN+rVV10 at one k-point, without spin. A cell counts as relaxed if no force is over 0.15 eV/Å. A learned potential proposes how the ions follow a strain or a field, and directions in which it slides are pinned. That can leave one cell's modulus a fifth too high. The moduli are Voigt's averages, an upper bound. Neighbours are counted within 1.32 times the cation's usual distance to its three nearest anions, and their means are over the cations. The mean bond length averages each kind of bond's median. The formation energy is from the elements' crystals and molecules, whose runs had their own cutoff and k-meshes, with no correction. The electrons' responses are plain r²SCAN's. The spectrum is of independent electrons on a finer mesh, with the empty bands raised by HSE06's shift. Tauc's line is fitted where α is 30,000 to 200,000 per cm, and no gap is given where it ends well below the cells' lowest transitions. The index is at 633 nm, from ε∞ in a finite field, with that spectrum's dispersion.", "check_against_measurements": {"summary": "Against measurements on dense films and bulk glasses of oxides and oxynitrides, this method's mean error, and its root-mean-square error in a change, were: density 1% low and 5% (45 cases); Young's modulus 18% low and 21% (29 cases); index 1% high and 3% (34 cases); dielectric constant κ 3% low and 37% (76 cases); Tauc gap 13% low and 23% (31 cases, and 1 with no value). Over amorphous materials of all sorts, they were 1% high and 2% for 50 bond lengths, and 1% high and 13% for 53 coordination numbers. No formation energy or thermal conductivity was compared.", "properties": {"density": {"bar": "met", "least_change_taken_as_resolved": "12%"}, "Young's modulus": {"bar": "missed, with an error in a change of 21% (23% among films), against a bar of 11% and 64% for predicting no change", "least_change_taken_as_resolved": "26%"}, "refractive index": {"bar": "missed, with an error in a change of 4.1% among films, against a bar of 3.5% and 19% for predicting no change", "least_change_taken_as_resolved": "7%"}, "dielectric constant κ": {"bar": "missed, with an error in a change of 37% (45% among films), against a bar of 15% and 90% for predicting no change", "least_change_taken_as_resolved": "57%"}, "Tauc gap": {"bar": "missed, with an error in a change of 23%, against a bar of 9% and 39% for predicting no change", "least_change_taken_as_resolved": "26%"}, "mean bond length": {"bar": "missed, with an error in a change of 2.7% among films, against a bar of 2% and 22% for predicting no change", "least_change_taken_as_resolved": "4%"}, "mean coordination number": {"bar": "missed, with an error in a change of 13% (15% among films), against a bar of 10% and 69% for predicting no change", "least_change_taken_as_resolved": "17%"}}}, "atoms_in_the_cell": {"Nb": 15, "O": 68, "Ta": 5, "Te": 6, "Ti": 3}, "density_g_per_cm3": 5.086, "youngs_modulus_gpa": 66.269, "mean_coordination": 5.276, "mean_bond_length_angstrom": 1.946, "formation_energy_ev_per_atom": -2.588, "static_dielectric_constant": 20.905, "refractive_index": 2.172, "tauc_gap_ev": 3.882, "bulk_modulus_gpa": 44.516, "shear_modulus_gpa": 26.468, "electronic_dielectric_constant": 4.469, "hse06_gap_between_levels_at_gamma_ev": 3.721, "failures": [], "structure_from_the_learned_potential": {"cubic_cell_side_angstrom": 11.192, "positions_angstrom": {"Nb": [[6.547, 0.289, 5.678], [10.811, 3.782, 4.71], [2.899, 7.228, 5.432], [8.727, 8.26, 1.86], [5.251, 3.909, 1.832], [7.127, 3.406, 4.297], [3.041, 4.182, 3.832], [3.654, 10.129, 2.889], [5.832, 7.96, 4.491], [3.489, 10.457, 10.107], [8.942, 10.56, 8.509], [4.474, 6.238, 8.286], [8.867, 6.561, 5.072], [10.391, 7.589, 10.0], [6.45, 1.391, 10.4]], "O": [[8.048, 0.34, 6.721], [5.78, 5.353, 0.79], [10.465, 3.198, 9.822], [5.271, 8.998, 2.551], [7.187, 7.554, 5.823], [1.368, 0.306, 6.068], [3.301, 9.703, 0.699], [0.837, 6.538, 10.587], [10.521, 8.093, 2.674], [6.636, 3.038, 6.264], [5.699, 7.711, 8.483], [0.144, 1.679, 4.049], [11.028, 2.589, 6.464], [1.44, 4.028, 8.466], [2.913, 1.866, 7.777], [4.092, 4.368, 7.682], [2.744, 8.474, 9.816], [9.554, 2.615, 1.234], [1.75, 9.59, 3.052], [5.123, 3.743, 3.841], [6.803, 1.353, 4.213], [7.523, 0.944, 0.711], [3.672, 5.279, 2.461], [5.808, 2.376, 8.85], [4.964, 0.604, 6.638], [4.748, 0.323, 2.041], [7.442, 5.151, 4.675], [6.307, 9.804, 4.913], [10.548, 0.071, 7.823], [9.028, 3.0, 4.458], [1.624, 7.056, 4.012], [1.643, 8.664, 6.017], [10.505, 5.821, 8.887], [8.772, 6.144, 6.885], [9.948, 5.374, 4.024], [5.299, 11.026, 10.126], [7.623, 3.243, 10.205], [0.422, 8.969, 0.022], [3.642, 11.059, 4.51], [5.211, 2.456, 0.41], [8.023, 9.132, 7.681], [1.144, 4.04, 3.607], [8.878, 3.625, 7.813], [10.216, 7.883, 5.351], [3.072, 2.496, 5.013], [7.038, 3.424, 2.333], [3.948, 5.908, 9.904], [2.848, 0.909, 10.668], [2.285, 0.616, 2.248], [5.731, 6.6, 3.119], [2.821, 10.322, 8.294], [4.837, 6.962, 5.838], [10.884, 10.342, 4.225], [9.576, 7.238, 0.488], [2.945, 5.288, 5.306], [3.42, 2.96, 2.057], [6.469, 5.387, 8.109], [8.522, 7.159, 9.365], [9.516, 9.468, 9.866], [7.884, 0.636, 9.375], [3.851, 8.513, 4.346], [8.535, 10.074, 1.849], [2.864, 7.098, 7.506], [10.649, 0.324, 1.605], [7.065, 7.756, 0.909], [0.271, 8.407, 8.493], [11.117, 4.914, 6.235], [8.023, 7.69, 3.53]], "Ta": [[7.035, 3.591, 7.975], [7.49, 7.316, 7.86], [10.762, 4.253, 8.041], [3.145, 1.011, 6.037], [0.362, 8.508, 4.144]], "Te": [[5.325, 7.242, 1.362], [9.227, 3.863, 11.06], [10.701, 0.764, 5.93], [8.848, 0.884, 2.07], [3.116, 3.314, 8.919], [1.891, 7.858, 0.288]], "Ti": [[3.583, 1.386, 1.217], [0.628, 0.227, 2.98], [1.877, 8.72, 7.937]]}}, "structure_relaxed_by_dft": {"cubic_cell_side_angstrom": 11.194, "positions_angstrom": {"Nb": [[6.53, 0.278, 5.684], [10.8, 3.792, 4.702], [2.922, 7.207, 5.434], [8.74, 8.269, 1.878], [5.28, 3.902, 1.843], [7.102, 3.417, 4.337], [3.041, 4.174, 3.836], [3.658, 10.116, 2.913], [5.855, 7.942, 4.477], [3.48, 10.465, 10.104], [8.945, 10.574, 8.501], [4.475, 6.246, 8.304], [8.87, 6.573, 5.071], [10.39, 7.604, 9.999], [6.447, 1.37, 10.403]], "O": [[8.028, 0.34, 6.726], [5.783, 5.341, 0.783], [10.483, 3.148, 9.768], [5.266, 8.96, 2.538], [7.189, 7.58, 5.84], [1.35, 0.334, 6.058], [3.297, 9.728, 0.697], [0.857, 6.556, 10.551], [10.505, 8.138, 2.711], [6.615, 3.031, 6.284], [5.684, 7.724, 8.474], [0.127, 1.683, 4.009], [11.035, 2.598, 6.446], [1.447, 4.097, 8.387], [2.883, 1.896, 7.789], [4.12, 4.365, 7.713], [2.75, 8.488, 9.802], [9.567, 2.545, 1.142], [1.75, 9.573, 3.05], [5.141, 3.756, 3.867], [6.811, 1.356, 4.233], [7.518, 0.905, 0.714], [3.676, 5.26, 2.463], [5.776, 2.373, 8.874], [4.949, 0.594, 6.657], [4.774, 0.306, 2.068], [7.451, 5.17, 4.691], [6.28, 9.795, 4.908], [10.563, 0.022, 7.775], [9.025, 3.022, 4.46], [1.63, 7.047, 4.021], [1.65, 8.663, 6.004], [10.46, 5.8, 8.926], [8.77, 6.157, 6.889], [9.955, 5.389, 4.011], [5.301, 11.02, 10.134], [7.641, 3.244, 10.184], [0.459, 8.974, 11.189], [3.634, 11.065, 4.516], [5.234, 2.451, 0.423], [8.035, 9.142, 7.684], [1.148, 4.047, 3.606], [8.857, 3.637, 7.787], [10.218, 7.902, 5.381], [3.077, 2.498, 5.022], [7.059, 3.426, 2.355], [3.923, 5.947, 9.925], [2.865, 0.925, 10.661], [2.284, 0.592, 2.235], [5.726, 6.585, 3.089], [2.795, 10.35, 8.281], [4.854, 6.923, 5.821], [10.936, 10.361, 4.295], [9.607, 7.262, 0.508], [2.949, 5.273, 5.335], [3.466, 2.924, 2.108], [6.478, 5.399, 8.122], [8.519, 7.194, 9.377], [9.532, 9.488, 9.861], [7.893, 0.659, 9.37], [3.86, 8.51, 4.354], [8.499, 10.085, 1.918], [2.886, 7.122, 7.495], [10.626, 0.277, 1.625], [7.087, 7.738, 0.916], [0.257, 8.389, 8.461], [11.089, 4.95, 6.223], [8.004, 7.696, 3.553]], "Ta": [[7.012, 3.591, 8.007], [7.49, 7.327, 7.859], [10.735, 4.263, 8.011], [3.137, 1.016, 6.058], [0.381, 8.505, 4.188]], "Te": [[5.345, 7.24, 1.338], [9.27, 3.828, 11.014], [10.687, 0.769, 5.915], [8.838, 0.878, 2.068], [3.07, 3.348, 8.914], [1.909, 7.845, 0.27]], "Ti": [[3.603, 1.359, 1.236], [0.624, 0.218, 2.984], [1.87, 8.733, 7.928]]}}, "run_times": ["melt and quench on the learned potential PET-MAD-S 1.6 (with VASP's single points, to correct its pressure), 6 runs (97 to 100 atoms): 7,082 to 8,133 s each on 4 vCPUs (AMD EPYC).", "r²SCAN+rVV10 relaxation in VASP, 6 runs (97 to 100 atoms): 943 to 3,061 s each on 16 vCPUs (AMD EPYC, Intel Xeon).", "r²SCAN response to a field in VASP, 4 runs (97 to 100 atoms): 1,765 to 4,827 s each on 16 vCPUs (AMD EPYC, Intel Xeon).", "r²SCAN+rVV10 force constants in VASP, 4 runs (97 to 100 atoms): 834 to 1,052 s each on 16 vCPUs (AMD EPYC, Intel Xeon).", "r²SCAN+rVV10 elastic constants in VASP, 5 runs (97 to 100 atoms): 906 to 2,250 s each on 16 vCPUs (AMD EPYC, Intel Xeon).", "HSE06 levels in VASP, 4 runs (97 to 100 atoms): 208 to 452 s each on 16 vCPUs (AMD EPYC, Intel Xeon).", "r²SCAN optical spectrum in VASP, 4 runs (97 to 100 atoms): 889 to 1,093 s each on 16 vCPUs (AMD EPYC, Intel Xeon).", "r²SCAN response to a field in VASP (again, by damped steps, as the Born charges had missed their sum rule), 2 runs (97 to 100 atoms): 2,874 to 5,228 s each on 16 vCPUs (Intel Xeon).", "r²SCAN+rVV10 elastic constants in VASP, with no result: 922 s on 16 vCPUs (AMD EPYC)."]}